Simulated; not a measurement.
{"defect": "W in place of Si", "place": "1.2 Å into the amorphous SiO₂ from interface 1, strained Si₀.₇₅Ge₀.₂₅(001) under SiO₂", "stack": "SiO₂ on strained Si₀.₇₅Ge₀.₂₅(001)", "series": ["an impurity on one Si site of amorphous SiO₂ (at atom Si131) in a stack of SiO₂ on strained Si₀.₇₅Ge₀.₂₅(001), by its element"], "model": "The clean cell has 208 atoms and is 10.9 × 10.9 Å in the plane. It repeats 18 Å of Si₀.₇₅Ge₀.₂₅ and 12 Å of amorphous SiO₂, with no vacuum. In the plane the Si₀.₇₅Ge₀.₂₅ has r²SCAN's lattice constant of Si (a = 5.444 Å). The alloy is ordered, but its atoms that bond to the film's anions are all Si, and so are those that bear H. Its band edges are those of a 16-atom cell of another order, which in r²SCAN lay within 0.06 eV (about 10% of the gap) of the mean of six random 64-atom ones. The film is one small, fully bonded network of about 2.2 g/cm³, which stands in for the glass. The channel's atoms with one, two and three bonds to O number 2, 5 and 2 at interface 1, and 2, 5 and 0 at interface 2. The cell has the bonds of a model of SiO₂ on Si(001). That is one of 48 networks that were annealed by switching bonds under a model of springs, with six H atoms on chosen sorts of site. The learned potential PET-MAD relaxed the lowest, and r²SCAN chose among eight for a low energy, a clean gap, a small field in the channel and a usual density. The cell was aged until 47 anneals and pushes with PET-MAD proposed nothing that r²SCAN put 0.01 eV lower. r²SCAN then relaxed its atoms and its period. A real interface has many local structures, and this is only one. The disorder of so small a cell leaves a built-in field of about 0.5 V/nm in the film, in HSE06, which shifts its levels with depth. The alloy's order has two planes of pure Si and two of half Ge in turn, which a trend with depth will follow. The three planes beside interface 2 have no Ge.", "method": "Plane-wave PAW DFT in our DFT code, with waves that fade out about a cutoff of 510 eV and end at 561, the one k-point (¼, ¼, ¼) and 0.01 eV of Gaussian smearing. The meta-GGA r²SCAN and the screened hybrid HSE06 each relaxed all the atoms, at a fixed lattice. The learned potential PET-MAD, which knows no charge, relaxed 46 starts near this site and proposed 15 forms. Rough neutral single points, and then the relaxed states' orbitals, suggested which charges could be stable with the Fermi level between about -1.6 and 2.5 eV on HSE06's scale below. No charge past ±4 was tried, nor past ±2 in a cell that differs from the clean one only by an O atom or an added H. r²SCAN relaxed the likeliest forms, and some that were built by rule, with the charge +3, +2, +1, 0, −1 or −2. In each charge that it held, it also relaxed any new form among the lowest two that another learned potential found from those forms and 32 or more distortions. That search had two rounds, whose starts and forms are counted together, repeats included. The second had more and other distortions, and handed up to twice as many forms to r²SCAN. HSE06 relaxed the lowest of them and further starts, with the charge +2, +1, 0, −1 or −2. Each charge's lowest state was then solved again, in every functional, with a free spin and a search for lower electronic states. A charge counts only if it stays at the defect. Its periodic images are removed by this study's own solution of Komsa and Pasquarello's model, with a Gaussian charge and a fitted dipole between layers of calculated permittivity, lined up at the far atoms. As a check, HSE06 relaxed each state again in a cell of twice the area, without that search. A layer's band edges are calculated apart, in the same functional on a k-mesh, and lined up by the potential at its inner atoms. They are the bulk material's, and lack a thin layer's confinement, though a monolayer's are those of the lone sheet. A crystal's have r²SCAN's shift from spin–orbit coupling, which nothing else has, and a glass's lie in the tails of its bands. No energy has vibrations or temperature.", "known_errors": "Against 10 measured levels of dangling bonds at Si and SiC under SiO₂, HSE06 was 0.58 eV off on average (28% of the gap). That failed our check, as it did no better between like cases than predicting no change. On Si its +1/0 levels were on average 0.31 eV too low (28%), and its 0/−1 levels 0.13 eV too high (12%). On SiC those of a C adatom over a second-layer C, which may not be the measured centre, were 2.01 eV too high (62%). Against 46 measured levels of main-group defects in bulk crystals, placed in the middle of such stacks' channels, HSE06 gave a value for 43, and was 0.13 eV off on average (7% of the gap). That missed our marks, but beat predicting no change between like cases. Against 24 measured levels of transition metals placed likewise, HSE06 was 0.18 eV off on average (13% of the gap). That passed our check. Against 9 measured levels in insulators, which are less surely assigned, HSE06 gave a value for 7, and was 0.54 eV off on average (8% of the insulator's calculated gap), mostly too low. That missed our marks, but beat predicting no change between like cases. Against 36 measured valence offsets at insulators, HSE06 was 0.73 eV off on average (36% of their size), mostly too low. That missed our marks, but beat predicting no change between like cases. HSE06's isotropic hyperfine couplings were a median of 22% from 9 measured ones. That missed our marks, but beat predicting no change between like cases. A 4×4 k-mesh moved r²SCAN's formation energies of seven defects by up to 0.03 eV (about 1%) in a stack on Si that is 12 Å wide, and a Si vacancy's by 0.18 eV (about 5%) in one of 11 Å. The search for forms had one round unless the method says two, and it can miss a lower one, above all in a glass. After one round, a harder search put some charge over 0.1 eV lower in r²SCAN in 18 of 70 random defects, by 0.55 eV on average (19% of those formation energies) and up to 1.3. After two, a third round did so in 8 of 50 others, by 0.47 eV on average (23% of those formation energies) and up to 1.0. A state with fewer than two unpaired electrons had our DFT code's light search for lower electronic states, and its standard one lowered none of 180 such states. In 139 defects, VASP's r²SCAN levels on the same structures differed by 0.02 eV on average (0.8% of the first layer's HSE06 gap).", "notes": ["In HSE06 these atoms have left their sites in the clean stack, by up to 1.9 Å: in charge −1, O196. The energies and levels of such a charge include that rearrangement.", "The defect may have further levels in its own layer's wider gap, since a charge whose orbital lies in the bands of Si₀.₇₅Ge₀.₂₅ can't be kept on it here.", "At a level outside the gap of Si₀.₇₅Ge₀.₂₅, one of the two charges would in time give its carrier to those bands. It stays at the defect here, since this thin cell's gap is wider or its own atoms hold it."], "conventions": "Edges, levels and orbitals count from each functional's own valence edge of Si₀.₇₅Ge₀.₂₅, where that layer comes nearest to the defect. A formation energy has the Fermi level there, and exchanges atoms with bcc W and Si. A solid element has its r²SCAN structure, a dense k-mesh, and no spin unless it's Cr, Mn, Fe, Co or Ni. A hybrid's energy for a metal is a doubtful zero, as the program often warned there of an unstable state, and its search lowered Co and Ni by 0.1 to 0.3 eV an atom. Atoms keep their numbers in the clean stack. The near atoms' places count from the defect's centre, with z across the layers. Each is at its periodic image nearest that, so a bond may cross the cell's edge. An IAO charge is an atom's charge in our DFT code's intrinsic atomic orbitals. A distortion includes any shift of whole layers against each other, which so small a cell can exaggerate.", "the_site_in_the_clean_stack_in_HSE06": {"atoms": [{"atom": "Si131", "bonds_angstrom": ["O 1.610", "O 1.615", "O 1.623", "O 1.629"], "bond_angles_degrees": [106.8, 107.3, 109.0, 110.2, 111.5, 112.0], "iao_charge": 1.83}]}, "band_edges_eV": {"HSE06": {"Si₀.₇₅Ge₀.₂₅": {"valence": 0.0, "conduction": 0.91}, "amorphous SiO₂": {"valence": -3.82, "conduction": 3.65}}, "HISS": {"Si₀.₇₅Ge₀.₂₅": {"valence": 0.0, "conduction": 1.17}, "amorphous SiO₂": {"valence": -4.34, "conduction": 4.2}}, "TASK": {"Si₀.₇₅Ge₀.₂₅": {"valence": 0.0, "conduction": 0.84}, "amorphous SiO₂": {"valence": -3.64, "conduction": 4.86}}, "r²SCAN": {"Si₀.₇₅Ge₀.₂₅": {"valence": 0.0, "conduction": 0.57}, "amorphous SiO₂": {"valence": -3.22, "conduction": 3.15}}, "G₀W₀ from HSE06, in the bulk crystal, on HSE06's scale, with no like correction to the defect's levels": {"known_error": "G₀W₀'s edges aren't shown to be better than the hybrids'. It has no vertex terms or vibrations, its gap of Si is 1.41 eV, or 26% over the 1.12 measured at room temperature, and a start from r²SCAN made seven crystals' gaps 6 to 15% narrower.", "Si₀.₇₅Ge₀.₂₅": {"valence": -0.55, "conduction": 0.63}}}, "lowest held charges as the Fermi level rises through the gap of Si₀.₇₅Ge₀.₂₅": {"HSE06": ["+1", "0"], "HISS": ["+1", "0"], "TASK": ["0"], "r²SCAN": ["0"]}, "charge_transition_levels": [{"charges": "+1/0", "eV": {"HSE06": 0.17, "HISS": 0.28, "TASK": -0.02, "r²SCAN": -0.07}, "against Si₀.₇₅Ge₀.₂₅": {"in the gap": ["HSE06", "HISS"], "under the valence edge": ["TASK", "r²SCAN"]}, "in_HSE06": {"both_charges_can_be_the_lowest": true, "mass_weighted_distortion_angstrom_root_u": 4.4, "that without the shift of the whole Si₀.₇₅Ge₀.₂₅ against the rest": 3.9, "from the edges of Si₀.₇₅Ge₀.₂₅, eV": {"over_valence": 0.17, "under_conduction": 0.75}, "from the edges of amorphous SiO₂, eV": {"over_valence": 3.98, "under_conduction": 3.49}, "at the fixed atoms of charge +1": {"vertical_level_eV": 0.98, "relaxation_energy_eV": 0.81}, "eV in a cell of twice the area": 0.13}}, {"charges": "0/−1", "eV": {"HSE06": 1.45, "HISS": 1.9, "TASK": 0.86, "r²SCAN": 0.98}, "against Si₀.₇₅Ge₀.₂₅": {"over the conduction edge": ["HSE06", "HISS", "TASK", "r²SCAN"]}, "in_HSE06": {"both_charges_can_be_the_lowest": true, "mass_weighted_distortion_angstrom_root_u": 12.2, "note": "The two charges differ in their bonds, so the distortion and any relaxation energy include that rebonding, which may have a barrier.", "from the edges of Si₀.₇₅Ge₀.₂₅, eV": {"over_valence": 1.45, "under_conduction": -0.53}, "from the edges of amorphous SiO₂, eV": {"over_valence": 5.26, "under_conduction": 2.21}, "at the fixed atoms of charge −1": {"vertical_level_eV": 0.55, "relaxation_energy_eV": 0.9}, "eV in a cell of twice the area": 1.47}}], "U = E(q+1) + E(q−1) − 2E(q), in eV, by q": {"0": {"HSE06": 1.28, "HISS": 1.62, "TASK": 0.88, "r²SCAN": 1.05}}, "charge_states": [{"charge": "+1", "formation_energy_eV": {"HSE06": 5.03, "HISS": 5.13, "r²SCAN": 5.12}, "in_HSE06": {"net_spin_moment_mu_B": 1, "atoms": [{"atom": "W209", "bonds_angstrom": {"O190": 1.809, "O196": 1.815, "O204": 1.834, "O191": 1.836}, "bond_angles_degrees": [99.9, 100.8, 101.0, 101.4, 121.6, 134.9], "iao_charge": 1.85}], "new_bonds_angstrom": {"O190–W209": 1.81, "O191–W209": 1.84, "O196–W209": 1.82, "O204–W209": 1.83}, "largest_move_of_a_host_atom_angstrom": {"within 5 Å": 0.62, "beyond": 0.34}, "hirshfeld_spins": {"W209": 0.74}, "hyperfine_couplings_MHz": [{"atom": "W209", "isotope": "W-183", "isotropic": 216.5, "principal_values": [182.2, 202.8, 264.4]}, {"atom": "O190", "isotope": "O-17", "isotropic": -1.3, "principal_values": [-26.8, 10.4, 12.6]}, {"atom": "O196", "isotope": "O-17", "isotropic": 0.1, "principal_values": [-22.9, 10.0, 13.3]}, {"atom": "O204", "isotope": "O-17", "isotropic": -1.2, "principal_values": [-16.9, 5.5, 7.8]}], "localised_orbitals": [{"eV": 0.76, "spin": "up", "filling": 0.0, "share_on_the_near_atoms": 0.87, "largest_shares": {"W209": 0.48, "O196": 0.09, "O191": 0.08, "O204": 0.07}}, {"eV": 0.96, "spin": "down", "filling": 0.0, "share_on_the_near_atoms": 0.85, "largest_shares": {"W209": 0.51, "O196": 0.08, "O190": 0.08}}, {"eV": 0.99, "spin": "down", "filling": 0.0, "share_on_the_near_atoms": 0.75, "largest_shares": {"W209": 0.42, "O196": 0.07}}], "included_correction_for_periodic_images_eV": 0.11, "near_atoms_angstrom": {"W209": [0.0, 0.0, 0.12], "O190": [1.47, -0.76, -0.61], "O196": [-0.9, 1.33, -0.73], "O191": [-1.22, -1.37, -0.02], "O204": [0.73, 0.94, 1.51], "Si99": [2.07, -1.23, -2.12], "Si104": [-1.4, 2.08, -2.17], "Si125": [-2.84, -1.75, 0.23], "Si134": [0.39, 2.1, 2.63], "O179": [-1.23, 2.18, 2.67], "O201": [-2.97, -1.42, 1.82], "O166": [1.85, -2.51, 2.42], "H109": [-1.09, -3.73, -0.82], "Ge91": [0.36, -2.33, -3.35], "Si96": [-2.5, 0.46, -3.37], "Ge103": [-3.84, -0.54, -1.65], "O145": [1.02, 1.69, 4.04]}}, "change of HSE06's formation energy in a cell of twice the area, eV": 0.02, "higher_forms_without_the_electronic_search": {"r²SCAN": [{"eV_higher": 0.09, "net_spin_moment_mu_B": 1, "new_bonds_angstrom": {"O190–W209": 1.83, "O191–W209": 1.84, "O196–W209": 1.82, "O204–W209": 1.84}}]}}, {"charge": "0", "formation_energy_eV": {"HSE06": 5.2, "HISS": 5.41, "r²SCAN": 5.05}, "in_HSE06": {"net_spin_moment_mu_B": 0, "atoms": [{"atom": "W209", "bonds_angstrom": {"O190": 1.846, "O196": 1.857, "O191": 1.866, "O204": 1.871}, "bond_angles_degrees": [93.2, 94.9, 96.0, 96.2, 144.8, 145.8], "iao_charge": 1.41}], "new_bonds_angstrom": {"O190–W209": 1.85, "O191–W209": 1.87, "O196–W209": 1.86, "O204–W209": 1.87}, "largest_move_of_a_host_atom_angstrom": {"within 5 Å": 0.93, "beyond": 0.4}, "localised_orbitals": [{"eV": -0.47, "spin": "both", "filling": 1.0, "share_on_the_near_atoms": 0.84, "largest_shares": {"W209": 0.56}}], "included_correction_for_periodic_images_eV": 0.0, "near_atoms_angstrom": {"W209": [0.0, 0.0, 0.0], "O190": [1.5, -0.99, -0.42], "O196": [-1.14, 1.34, -0.59], "O191": [-1.22, -1.4, -0.18], "O204": [0.89, 1.14, 1.19], "Si99": [2.01, -1.25, -1.97], "Si104": [-1.44, 2.04, -2.06], "Si134": [0.47, 2.08, 2.45], "Si125": [-2.79, -1.75, 0.16], "O179": [-1.15, 2.15, 2.55], "O201": [-2.93, -1.45, 1.76], "O166": [1.91, -2.53, 2.44], "H109": [-1.11, -3.79, -0.83], "Ge91": [0.35, -2.32, -3.31], "Si96": [-2.51, 0.46, -3.36], "Ge103": [-3.87, -0.55, -1.67], "O145": [1.06, 1.57, 3.84]}}, "change of HSE06's formation energy in a cell of twice the area, eV": -0.02, "higher_forms_without_the_electronic_search": {"HSE06": [{"eV_higher": 0.36, "net_spin_moment_mu_B": 0, "new_bonds_angstrom": {"Si104–W209": 2.66, "O190–W209": 1.95, "O191–W209": 1.89, "O196–W209": 1.72, "O204–W209": 1.85}, "broken_bonds_angstrom": {"Si104–O196": 2.7}}], "r²SCAN": [{"eV_higher": 0.18, "net_spin_moment_mu_B": 0, "new_bonds_angstrom": {"Si104–W209": 2.65, "O190–W209": 1.96, "O191–W209": 1.89, "O196–W209": 1.73, "O204–W209": 1.86}, "broken_bonds_angstrom": {"Si104–O196": 2.73}}, {"eV_higher": 0.32, "net_spin_moment_mu_B": 2, "new_bonds_angstrom": {"O190–W209": 1.86, "O191–W209": 1.88, "O196–W209": 1.93, "O204–W209": 1.92}}, {"eV_higher": 0.55, "net_spin_moment_mu_B": 0, "new_bonds_angstrom": {"O190–W209": 1.88, "O191–W209": 1.86, "O196–W209": 1.84, "O204–W209": 1.88}}, {"eV_higher": 0.88, "net_spin_moment_mu_B": 0, "new_bonds_angstrom": {"Si134–W209": 2.59, "O190–W209": 1.83, "O191–W209": 1.88, "O196–W209": 1.98, "O204–W209": 1.72}, "broken_bonds_angstrom": {"Si134–O204": 2.63}}, {"eV_higher": 1.02, "net_spin_moment_mu_B": 0, "new_bonds_angstrom": {"Si125–W209": 2.71, "O190–W209": 1.87, "O191–W209": 1.71, "O196–W209": 2.01, "O204–W209": 1.85}, "broken_bonds_angstrom": {"Si125–O191": 2.89}}]}}, {"charge": "−1", "formation_energy_eV": {"HSE06": 6.65, "HISS": 7.31, "r²SCAN": 6.02}, "in_HSE06": {"net_spin_moment_mu_B": 1, "atoms": [{"atom": "W209", "bonds_angstrom": {"O196": 1.718, "O204": 1.943, "O191": 1.989, "O190": 2.008, "Si104": 2.566}, "iao_charge": 1.5}, {"atom": "Si104", "bonds_angstrom": {"O144": 1.688, "Si96": 2.336, "Si89": 2.341, "W209": 2.566}, "bond_angles_degrees": [99.6, 101.4, 104.0, 105.1, 115.0, 128.3], "iao_charge": 0.44, "iao_charge_in_the_clean_stack": 1.03}, {"atom": "O196", "bonds_angstrom": {"W209": 1.718}, "iao_charge": -0.59, "iao_charge_in_the_clean_stack": -0.91}], "new_bonds_angstrom": {"Si104–W209": 2.57, "O190–W209": 2.01, "O191–W209": 1.99, "O196–W209": 1.72, "O204–W209": 1.94}, "broken_bonds_angstrom": {"Si104–O196": 2.8}, "largest_move_of_a_host_atom_angstrom": {"within 5 Å": 1.9, "beyond": 0.46}, "hirshfeld_spins": {"W209": 0.68}, "hyperfine_couplings_MHz": [{"atom": "W209", "isotope": "W-183", "isotropic": -58.1, "principal_values": [-121.3, -49.2, -3.6]}, {"atom": "Si96", "isotope": "Si-29", "isotropic": -67.3, "principal_values": [-73.0, -65.7, -63.2]}, {"atom": "Si104", "isotope": "Si-29", "isotropic": 53.7, "principal_values": [50.2, 54.6, 56.2]}, {"atom": "O204", "isotope": "O-17", "isotropic": -16.3, "principal_values": [-40.6, -5.4, -3.0]}], "localised_orbitals": [{"eV": 0.71, "spin": "up", "filling": 1.0, "share_on_the_near_atoms": 0.88, "largest_shares": {"W209": 0.49, "O204": 0.1, "O191": 0.09}}], "included_correction_for_periodic_images_eV": 0.06, "near_atoms_angstrom": {"W209": [-0.54, 0.35, -0.01], "O190": [1.14, -0.34, -0.86], "O204": [0.63, 1.17, 1.31], "O191": [-1.21, -1.51, -0.25], "O196": [-2.08, 0.89, 0.53], "Si104": [-1.22, 1.92, -1.92], "Si99": [1.92, -1.12, -2.02], "Si125": [-2.76, -1.82, 0.12], "Si134": [0.41, 2.17, 2.54], "O201": [-2.92, -1.61, 1.75], "O179": [-1.17, 2.33, 2.86], "O166": [1.93, -2.48, 2.34], "H109": [-1.1, -3.85, -0.82], "Ge91": [0.35, -2.36, -3.32], "Si96": [-2.43, 0.47, -3.3], "O144": [-2.32, 3.13, -1.49], "Ge103": [-3.84, -0.55, -1.66], "O145": [1.1, 1.66, 3.91], "Si89": [0.14, 2.94, -3.52]}}, "change of HSE06's formation energy in a cell of twice the area, eV": 0.0, "higher_forms_without_the_electronic_search": {"r²SCAN": [{"eV_higher": 0.89, "net_spin_moment_mu_B": 1, "new_bonds_angstrom": {"Si125–W209": 2.62, "O190–W209": 1.9, "O191–W209": 1.71, "O196–W209": 2.1, "O204–W209": 1.9}, "broken_bonds_angstrom": {"Si125–O191": 2.83}}]}}], "to_add_to_HSE06's_formation_energies_eV": {"with Si from amorphous SiO₂ that is in equilibrium with the element O": -8.58}, "charges_tried_and_not_held": {"HSE06": {"+2": "a hole lay in the stack's own filled states, wholly or in part", "−2": "an electron lay in the stack's own empty states, wholly or in part"}, "r²SCAN": {"+3": "a hole lay in the stack's own filled states, wholly or in part", "+2": "a hole lay in the stack's own filled states, wholly or in part", "−2": "an electron lay in the stack's own empty states, wholly or in part"}}, "agreement_of_the_functionals": {"formation_energies_of_one_sign": "3 of 3"}, "run_times": ["r²SCAN relaxation in our DFT code (208 atoms): 37 s on 16 vCPUs (AMD EPYC).", "search of the defect's forms with the learned potential PET-MAD, 2 runs (208 atoms): 264 to 270 s each on 16 vCPUs (AMD EPYC, Intel Xeon).", "r²SCAN single point with a search for lower states in our DFT code (208 atoms): 97 s on 16 vCPUs (AMD EPYC).", "r²SCAN rough single points on the proposed forms in our DFT code, 4 runs (208 atoms): 93 to 115 s each on 16 vCPUs (AMD EPYC 9755).", "r²SCAN relaxation in our DFT code, 32 runs (208 atoms): 12 to 35 s each on one H100.", "relaxations with a learned potential, and not DFT, 7 runs (208 atoms): 5 to 15 s each on one shared H100.", "r²SCAN single point with a search for lower states in our DFT code, 8 runs (208 atoms): 15 to 35 s each on one H100.", "HSE06 relaxation in our DFT code (208 atoms): 221 s on 16 vCPUs (AMD EPYC).", "HSE06 single point with a search for lower states in our DFT code, 8 runs (208 atoms): 34 to 106 s each on one H100.", "HSE06 relaxation in our DFT code, 10 runs (208 to 416 atoms): 15 to 105 s each on one H100.", "HISS single point with a search for lower states in our DFT code, 3 runs (208 atoms): 57 to 106 s each on one H100.", "HISS single point with a search for lower states in our DFT code (208 atoms): 58 s on one H200.", "TASK single point with a search for lower states in our DFT code, 3 runs (208 atoms): 13 to 21 s each on one H100.", "TASK single point with a search for lower states in our DFT code (208 atoms): 91 s on 16 vCPUs (AMD EPYC).", "HSE06 relaxation in our DFT code (416 atoms): 40 s on one H200."]}